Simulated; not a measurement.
{"series": "Capture at the (-1/-2) level of v_Ga in β-Ga₂O₃, alone and with a neighbouring defect", "what_changes": "the neighbour", "about": "These values are gathered from the members' own records, and the series may have further members that aren't given here. A pair of members is compared in the methods that have both. The methods disagree on it if two put it in opposite orders, each by more than any stated margin, and it's otherwise too close to tell if one is within that margin. Signs are counted likewise. A percentage is null where the mean size is within the margin. Agreement between methods doesn't show that they're right.", "quantities": [{"quantity": "the level above the valence band, in eV", "methods_and_checks": ["DFT, in supercells of 120 to 224 sites, with the screened hybrid HSE06, r²SCAN with 1/ε∞ of exact exchange (DD-r²SCAN), the middle-range hybrid HISS and plain r²SCAN. Each has its own band edges and its own curves, along the line between the two charges' minima. A small v is a vacancy. HSE06's levels passed their lab check, missing 55 measured ones, mostly in Si, Ge and GaN, by 0.13 eV on average (10% of the gap), while HISS's and r²SCAN's failed it. HSE06's differences within a host missed by 0.14 eV, nearly their own mean size, its only three in oxides were about 0.4 eV too shallow, and no gate oxide or silicon nitride was checked."], "members": [{"member": "Mg_Ga–v_Ga", "note": "It lies on site 1 of Ga's 2 kinds (4 O at a mean 1.84 Å in the crystal) and site 2 of Ga's 2 kinds (6 O at a mean 2.00 Å in the crystal). -1 is never the stable charge. Its own record has further notes. Its -1 is a form that was reached from a neighbouring charge, 0.16 eV (4% of the gap) under the search's, and other members may have such a form uncounted.", "HSE06": 1.44, "DD-r²SCAN": 2.16, "HISS": 1.97, "r²SCAN": 0.72}, {"member": "Si_Ga–v_Ga", "note": "It lies on site 1 of Ga's 2 kinds (4 O at a mean 1.84 Å in the crystal) and site 1 of Ga's 2 kinds (4 O at a mean 1.84 Å in the crystal). -1 is never the stable charge. Its own record has further notes. In Si_Ga–v_Ga(-1), Si has left its site. In Si_Ga–v_Ga(-2), Si has left its site.", "HSE06": 1.57, "DD-r²SCAN": 2.38, "HISS": 2.22, "r²SCAN": 0.8}, {"member": "Ca_Ga–v_Ga", "note": "It lies on site 1 of Ga's 2 kinds (4 O at a mean 1.84 Å in the crystal) and site 2 of Ga's 2 kinds (6 O at a mean 2.00 Å in the crystal). -2 is never the stable charge. Its own record has further notes.", "HSE06": 2.5, "DD-r²SCAN": 3.23, "HISS": 3.15, "r²SCAN": 1.54}, {"member": "Ti_Ga–v_Ga", "note": "It lies on site 1 of Ga's 2 kinds (4 O at a mean 1.84 Å in the crystal) and site 1 of Ga's 2 kinds (4 O at a mean 1.84 Å in the crystal). -1 is never the stable charge. Its own record has further notes. In Ti_Ga–v_Ga(-1), Ti has left its site. In Ti_Ga–v_Ga(-2), Ti has left its site."}, {"member": "Zn_Ga–v_Ga", "note": "It lies on site 1 of Ga's 2 kinds (4 O at a mean 1.84 Å in the crystal) and site 2 of Ga's 2 kinds (6 O at a mean 2.00 Å in the crystal). -1 is never the stable charge. Its own record has further notes.", "HSE06": 1.42, "DD-r²SCAN": 2.14, "HISS": 1.94, "r²SCAN": 0.7}, {"member": "Ge_Ga–v_Ga", "note": "It lies on site 1 of Ga's 2 kinds (4 O at a mean 1.84 Å in the crystal) and site 1 of Ga's 2 kinds (4 O at a mean 1.84 Å in the crystal). -1 is never the stable charge. Its own record has further notes. In Ge_Ga–v_Ga(-1), Ge has left its site. In Ge_Ga–v_Ga(-2), Ge has left its site.", "HSE06": 1.55, "DD-r²SCAN": 2.36, "HISS": 2.2, "r²SCAN": 0.77}, {"member": "In_Ga–v_Ga", "note": "It lies on site 1 of Ga's 2 kinds (4 O at a mean 1.84 Å in the crystal) and site 2 of Ga's 2 kinds (6 O at a mean 2.00 Å in the crystal). Its own record has further notes.", "HSE06": 2.14, "DD-r²SCAN": 2.99, "HISS": 2.83, "r²SCAN": 1.28}]}, {"quantity": "the mean of the two charges' relaxation energies, in eV", "methods_and_checks": ["DFT, in supercells of 120 to 224 sites, with the screened hybrid HSE06, r²SCAN with 1/ε∞ of exact exchange (DD-r²SCAN), the middle-range hybrid HISS and plain r²SCAN. Each has its own band edges and its own curves, along the line between the two charges' minima. A small v is a vacancy. These missed their lab check: 20 in HSE06, mostly in GaN, were too large by 0.17 eV on average (53% of their mean), as an offset and not a factor, though changes within a host were good to 28%."], "members": [{"member": "Mg_Ga–v_Ga", "note": "It lies on site 1 of Ga's 2 kinds (4 O at a mean 1.84 Å in the crystal) and site 2 of Ga's 2 kinds (6 O at a mean 2.00 Å in the crystal). -1 is never the stable charge. Its own record has further notes. Its -1 is a form that was reached from a neighbouring charge, 0.16 eV (4% of the gap) under the search's, and other members may have such a form uncounted. r²SCAN's rests on an extended curve. In HSE06, DD-r²SCAN, HISS and r²SCAN Mg_Ga–v_Ga(-2) changes its electronic state on the way to the conduction band, probably as its remaining hole hops to the carrier's atom.", "HSE06": 1.26, "DD-r²SCAN": 1.42, "HISS": 1.5, "r²SCAN": 0.82}, {"member": "Si_Ga–v_Ga", "note": "It lies on site 1 of Ga's 2 kinds (4 O at a mean 1.84 Å in the crystal) and site 1 of Ga's 2 kinds (4 O at a mean 1.84 Å in the crystal). -1 is never the stable charge. Its own record has further notes. In Si_Ga–v_Ga(-1), Si has left its site. In Si_Ga–v_Ga(-2), Si has left its site.", "HSE06": 1.2, "r²SCAN": 0.8}, {"member": "Ca_Ga–v_Ga", "note": "It lies on site 1 of Ga's 2 kinds (4 O at a mean 1.84 Å in the crystal) and site 2 of Ga's 2 kinds (6 O at a mean 2.00 Å in the crystal). -2 is never the stable charge. Its own record has further notes.", "HSE06": 1.64, "DD-r²SCAN": 1.78, "HISS": 1.84, "r²SCAN": 1.28}, {"member": "Ti_Ga–v_Ga", "note": "It lies on site 1 of Ga's 2 kinds (4 O at a mean 1.84 Å in the crystal) and site 1 of Ga's 2 kinds (4 O at a mean 1.84 Å in the crystal). -1 is never the stable charge. Its own record has further notes. In Ti_Ga–v_Ga(-1), Ti has left its site. In Ti_Ga–v_Ga(-2), Ti has left its site. r²SCAN's rests on an extended curve."}, {"member": "Zn_Ga–v_Ga", "note": "It lies on site 1 of Ga's 2 kinds (4 O at a mean 1.84 Å in the crystal) and site 2 of Ga's 2 kinds (6 O at a mean 2.00 Å in the crystal). -1 is never the stable charge. Its own record has further notes."}, {"member": "Ge_Ga–v_Ga", "note": "It lies on site 1 of Ga's 2 kinds (4 O at a mean 1.84 Å in the crystal) and site 1 of Ga's 2 kinds (4 O at a mean 1.84 Å in the crystal). -1 is never the stable charge. Its own record has further notes. In Ge_Ga–v_Ga(-1), Ge has left its site. In Ge_Ga–v_Ga(-2), Ge has left its site. r²SCAN's rests on an extended curve.", "HSE06": 1.22}, {"member": "In_Ga–v_Ga", "note": "It lies on site 1 of Ga's 2 kinds (4 O at a mean 1.84 Å in the crystal) and site 2 of Ga's 2 kinds (6 O at a mean 2.00 Å in the crystal). Its own record has further notes.", "HSE06": 1.26, "DD-r²SCAN": 1.38, "HISS": 1.43}]}, {"quantity": "the classical barrier to capturing an electron, in eV, where the level is in the gap and the curves give one under 2.5", "methods_and_checks": ["DFT, in supercells of 120 to 224 sites, with the screened hybrid HSE06, r²SCAN with 1/ε∞ of exact exchange (DD-r²SCAN), the middle-range hybrid HISS and plain r²SCAN. Each has its own band edges and its own curves, along the line between the two charges' minima. A small v is a vacancy. These missed their lab check: half of 16 in HSE06 were 0.12 to 2.3 eV where the measured activation energy is under 0.09, so a high one doesn't show that the real capture is slow."], "members": [{"member": "Mg_Ga–v_Ga", "note": "It lies on site 1 of Ga's 2 kinds (4 O at a mean 1.84 Å in the crystal) and site 2 of Ga's 2 kinds (6 O at a mean 2.00 Å in the crystal). -1 is never the stable charge. Its own record has further notes. Its -1 is a form that was reached from a neighbouring charge, 0.16 eV (4% of the gap) under the search's, and other members may have such a form uncounted. HSE06's, DD-r²SCAN's and HISS's rest on an extended curve. In HSE06, DD-r²SCAN and HISS Mg_Ga–v_Ga(-2) changes its electronic state on the way to the conduction band, probably as its remaining hole hops to the carrier's atom."}, {"member": "Si_Ga–v_Ga", "note": "It lies on site 1 of Ga's 2 kinds (4 O at a mean 1.84 Å in the crystal) and site 1 of Ga's 2 kinds (4 O at a mean 1.84 Å in the crystal). -1 is never the stable charge. Its own record has further notes. In Si_Ga–v_Ga(-1), Si has left its site. In Si_Ga–v_Ga(-2), Si has left its site."}, {"member": "Ca_Ga–v_Ga", "note": "It lies on site 1 of Ga's 2 kinds (4 O at a mean 1.84 Å in the crystal) and site 2 of Ga's 2 kinds (6 O at a mean 2.00 Å in the crystal). -2 is never the stable charge. Its own record has further notes.", "HSE06": 0.0, "DD-r²SCAN": 0.05, "r²SCAN": 0.0}, {"member": "Ti_Ga–v_Ga", "note": "It lies on site 1 of Ga's 2 kinds (4 O at a mean 1.84 Å in the crystal) and site 1 of Ga's 2 kinds (4 O at a mean 1.84 Å in the crystal). -1 is never the stable charge. Its own record has further notes. In Ti_Ga–v_Ga(-1), Ti has left its site. In Ti_Ga–v_Ga(-2), Ti has left its site."}, {"member": "Zn_Ga–v_Ga", "note": "It lies on site 1 of Ga's 2 kinds (4 O at a mean 1.84 Å in the crystal) and site 2 of Ga's 2 kinds (6 O at a mean 2.00 Å in the crystal). -1 is never the stable charge. Its own record has further notes."}, {"member": "Ge_Ga–v_Ga", "note": "It lies on site 1 of Ga's 2 kinds (4 O at a mean 1.84 Å in the crystal) and site 1 of Ga's 2 kinds (4 O at a mean 1.84 Å in the crystal). -1 is never the stable charge. Its own record has further notes. In Ge_Ga–v_Ga(-1), Ge has left its site. In Ge_Ga–v_Ga(-2), Ge has left its site."}, {"member": "In_Ga–v_Ga", "note": "It lies on site 1 of Ga's 2 kinds (4 O at a mean 1.84 Å in the crystal) and site 2 of Ga's 2 kinds (6 O at a mean 2.00 Å in the crystal). Its own record has further notes. HSE06's, DD-r²SCAN's and HISS's rest on an extended curve."}]}, {"quantity": "the classical barrier to capturing a hole, in eV, where the level is in the gap and the curves give one under 2.5", "methods_and_checks": ["DFT, in supercells of 120 to 224 sites, with the screened hybrid HSE06, r²SCAN with 1/ε∞ of exact exchange (DD-r²SCAN), the middle-range hybrid HISS and plain r²SCAN. Each has its own band edges and its own curves, along the line between the two charges' minima. A small v is a vacancy. These missed their lab check: half of 16 in HSE06 were 0.12 to 2.3 eV where the measured activation energy is under 0.09, so a high one doesn't show that the real capture is slow."], "members": [{"member": "Mg_Ga–v_Ga", "note": "It lies on site 1 of Ga's 2 kinds (4 O at a mean 1.84 Å in the crystal) and site 2 of Ga's 2 kinds (6 O at a mean 2.00 Å in the crystal). -1 is never the stable charge. Its own record has further notes. Its -1 is a form that was reached from a neighbouring charge, 0.16 eV (4% of the gap) under the search's, and other members may have such a form uncounted. HSE06's, HISS's and r²SCAN's rest on an extended curve.", "r²SCAN": 0.01}, {"member": "Si_Ga–v_Ga", "note": "It lies on site 1 of Ga's 2 kinds (4 O at a mean 1.84 Å in the crystal) and site 1 of Ga's 2 kinds (4 O at a mean 1.84 Å in the crystal). -1 is never the stable charge. Its own record has further notes. In Si_Ga–v_Ga(-1), Si has left its site. In Si_Ga–v_Ga(-2), Si has left its site. HSE06's, DD-r²SCAN's, HISS's and r²SCAN's rest on an extended curve.", "HSE06": 0.04, "r²SCAN": 0.06}, {"member": "Ca_Ga–v_Ga", "note": "It lies on site 1 of Ga's 2 kinds (4 O at a mean 1.84 Å in the crystal) and site 2 of Ga's 2 kinds (6 O at a mean 2.00 Å in the crystal). -2 is never the stable charge. Its own record has further notes. HSE06's, DD-r²SCAN's, HISS's and r²SCAN's rest on an extended curve.", "HSE06": 0.09, "r²SCAN": 0.07}, {"member": "Ti_Ga–v_Ga", "note": "It lies on site 1 of Ga's 2 kinds (4 O at a mean 1.84 Å in the crystal) and site 1 of Ga's 2 kinds (4 O at a mean 1.84 Å in the crystal). -1 is never the stable charge. Its own record has further notes. In Ti_Ga–v_Ga(-1), Ti has left its site. In Ti_Ga–v_Ga(-2), Ti has left its site. HSE06's, DD-r²SCAN's, HISS's and r²SCAN's rest on an extended curve."}, {"member": "Zn_Ga–v_Ga", "note": "It lies on site 1 of Ga's 2 kinds (4 O at a mean 1.84 Å in the crystal) and site 2 of Ga's 2 kinds (6 O at a mean 2.00 Å in the crystal). -1 is never the stable charge. Its own record has further notes."}, {"member": "Ge_Ga–v_Ga", "note": "It lies on site 1 of Ga's 2 kinds (4 O at a mean 1.84 Å in the crystal) and site 1 of Ga's 2 kinds (4 O at a mean 1.84 Å in the crystal). -1 is never the stable charge. Its own record has further notes. In Ge_Ga–v_Ga(-1), Ge has left its site. In Ge_Ga–v_Ga(-2), Ge has left its site. HSE06's, DD-r²SCAN's, HISS's and r²SCAN's rest on an extended curve."}, {"member": "In_Ga–v_Ga", "note": "It lies on site 1 of Ga's 2 kinds (4 O at a mean 1.84 Å in the crystal) and site 2 of Ga's 2 kinds (6 O at a mean 2.00 Å in the crystal). Its own record has further notes. HSE06's, DD-r²SCAN's, HISS's and r²SCAN's rest on an extended curve.", "r²SCAN": 0.06}]}]}